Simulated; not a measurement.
{"material": "amorphous C₆₁B₃₉ at 3.122 g/cm³", "nominal_atomic_percent": {"B": 39.0, "C": 61.0}, "how_its_cells_were_made": "Learned potentials (NEPs) cooled 6 melts of about 100 atoms (starting temperature 4600 to 5000 K) at 10 to 44 K/ps, at the stated density. Of several coolings of each, the amorphous one of lowest energy was annealed by the learned potential PET-MAD. The amorphous ones were 6 from NEP89. VASP, in r²SCAN+rVV10 without spin, then relaxed each glass's atoms at 0 K. Springs hindered gas molecules from forming while it was hot. The density is an input. So fast a quench leaves far more dangling bonds than a real film has, and the composition may really crystallise or unmix.", "cells": 6, "density": {"method": "It's an input.", "g_per_cm3": 3.12}, "pressure": {"method": "The static pressure at that density, in r²SCAN+rVV10 by our DFT code.", "known_error": "It was within 1.5 GPa of VASP's in 19 films. It depends on the quench, and isn't a prediction of a deposited film's stress.", "caution": "Some of these results are doubtful; see the notes after them.", "gpa": 29.4, "notes_on_the_results": {"caution": ["At this density the quenched network is strongly compressed, so the values below aren't those of a film that is free of stress."]}}, "thermal_conductivity": {"method": "Calculated by the harmonic theory of Allen and Feldman, in r²SCAN+rVV10 without spin, by our plane-wave PAW DFT code. That relaxed each cell's atoms again at its volume, to 0.003 eV/Å, and found its force constants by perturbation theory, at 500 eV and the k-point (¼, ¼, ¼). They were interpolated to 4×4×4 wavevectors, with the long-ranged forces of the Born charges. Those forces are left out in cells 1, 3, 4 and 6, where the filled and empty levels at that k-point, which may be a defect's, lie within 0.5 eV, and the levels there are smeared by 0.05 eV. A mode's diffusivity sums its couplings to the others by the heat flux, and we gave that sum's delta function a Gaussian's standard deviation of 2.7 to 2.8 meV, which is four spacings of the lower half of the modes. The modes have Bose–Einstein statistics, and the structure is frozen at every temperature. Anharmonicity, the long free paths of sound waves, any electrons' heat and a film's interfaces are left out.", "known_error": "It failed its check, and can read far too low. For 17 films of silicon nitride, silicon and carbon at room temperature, it gave a median 0.7 of the measured value, and 0.4 to 1.0 for eight in ten. It told them apart no better than one constant does. Hydrogenated silicon came out at a third of the measured value, and a bulk diamond-like carbon at under a tenth. Three carbon films read 0.8 to 1.5 at room temperature, and 0.4 to 0.9 at 100 K.", "numerical_tests": "In tests on ten networks' cells, more k-points moved the value at 300 K by 1% or less, and the Born charges' forces by up to 3%. Twice the atoms raised silicon's by 11%. VASP's force constants, with our own sum, agreed within about 1% in one cell.", "cautions": ["Some of these results are doubtful; see the notes after them."], "at_300_k_w_per_m_k": 2.13, "its_standard_error_over_the_cells": 0.02, "by_cell_at_300_k_w_per_m_k": {"1": 2.1, "2": 2.08, "3": 2.17, "4": 2.15, "5": 2.19, "6": 2.09}, "thermal_diffusivity_at_300_k_mm2_per_s": 0.857, "by_temperature_w_per_m_k": {"100 K": 0.462, "150 K": 0.912, "200 K": 1.37, "250 K": 1.78, "300 K": 2.13, "400 K": 2.64, "500 K": 2.97, "600 K": 3.18}, "notes_on_the_results": {"cautions": ["In every cell, halving or doubling the Gaussian changes the value at 300 K by 11 to 14%.", "In every cell, halving or doubling the Gaussian changes the value at 100 K by 35 to 45%."]}}, "minimum_thermal_conductivity": {"method": "Cahill and Pohl's formula, for comparison, with the speeds of sound from Voigt's averages of VASP's r²SCAN+rVV10 elastic constants. For those a learned potential proposed how the ions follow a strain.", "known_error": "For 17 films, the value at 300 K was a median 0.75 of the measured one, and 0.55 to 1.5 for eight in ten. It told them apart no better than one constant does.", "longitudinal_and_transverse_speeds_km_per_s": [15.3, 9.03], "at_300_k_w_per_m_k": 1.9, "at_high_temperature_w_per_m_k": 5.5}, "thermodynamics": {"method": "Our harmonic sums over the same r²SCAN+rVV10 modes of our DFT code, at constant volume.", "known_error": "They weren't checked against measurements. They leave out anharmonicity, expansion, the glass transition and the configurational entropy.", "heat_capacity_j_per_g_k": {"100 K": 0.0844, "150 K": 0.228, "200 K": 0.411, "250 K": 0.606, "300 K": 0.796, "400 K": 1.12, "500 K": 1.37, "600 K": 1.55}, "vibrational_entropy_at_300_k_j_per_k_and_mole_of_atoms": 4.82, "zero_point_energy_mev_per_atom": 154.0}, "vibrations": {"method": "Our sums over the same harmonic r²SCAN+rVV10 modes and Allen–Feldman diffusivities of our DFT code, with the cells pooled. A participation ratio is 1 where all atoms share a mode's energy equally.", "known_error": "They weren't checked against measurements. In four cells of various glasses, VASP's wavenumbers agreed within about 5 cm⁻¹ (root mean square). So small a cell describes the lowest band poorly, and overstates a localised mode's participation ratio.", "columns": ["per cent of the modes", "their mean diffusivity in mm²/s", "per cent of the conductivity at 300 K", "their mean participation ratio at Γ", "per cent of the infrared intensity at Γ, by the Born charges of cells 2 and 5"], "by_wavenumber_per_cm": {"0 to 100": [0.1, 7.835, 2.0, null, 0.0], "100 to 200": [1.1, 3.211, 10.8, 0.14, 1.3], "200 to 300": [3.3, 1.579, 14.9, 0.35, 2.2], "300 to 400": [6.2, 1.019, 15.8, 0.42, 6.4], "400 to 500": [8.1, 0.89, 15.7, 0.48, 4.1], "500 to 600": [9.5, 0.802, 13.9, 0.5, 6.7], "600 to 700": [10.0, 0.725, 10.9, 0.53, 7.0], "700 to 800": [9.6, 0.632, 7.3, 0.52, 8.4], "800 to 900": [8.8, 0.515, 4.2, 0.48, 6.5], "900 to 1000": [9.2, 0.375, 2.4, 0.43, 8.5], "1000 to 1100": [9.8, 0.249, 1.3, 0.39, 12.1], "1100 to 1200": [9.0, 0.15, 0.5, 0.32, 9.5], "1200 to 1300": [8.0, 0.089, 0.2, 0.22, 12.3], "1300 to 1400": [4.9, 0.045, 0.0, 0.12, 11.2], "1400 to 1500": [1.8, 0.016, 0.0, 0.05, 2.6], "1500 to 1600": [0.7, 0.005, 0.0, 0.03, 0.9], "1600 to 1700": [0.1, 0.0, 0.0, 0.02, 0.4]}}, "run_times": ["r²SCAN+rVV10 relaxation, perturbation theory and Allen–Feldman sums in our DFT code, 4 runs (98 to 102 atoms): 236 to 304 s each on 16 vCPUs (AMD EPYC).", "r²SCAN+rVV10 relaxation, perturbation theory with a field and Allen–Feldman sums in our DFT code, 2 runs (98 to 102 atoms): 323 to 379 s each on 16 vCPUs (AMD EPYC)."]}